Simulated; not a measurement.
{"formula": "Sr2Pb2CuFeO6", "space_group": "Pnc2", "property": "band gap", "method": {"name": "HSE06, without phonons or spin–orbit coupling, but for the values that name the coupling", "program": "dft", "known_error": "In our tests on 44 magnetic insulators of 3d metals, HSE06 missed the measured gap, mostly an edge of absorption, by 0.7 eV on average, and was usually too wide."}, "notes": ["Whether the gap is direct is judged in the zone of the magnetic cell, which is twice as large as the crystal's primitive cell and folds its bands.", "That is with the moments along c, and is only an estimate, since a magnet's band edges may be other states in the two methods.", "The remaining notes are on the crystal's structure and ground state.", "r²SCAN binds monovalent Cu in oxides too weakly against divalent Cu and the metal, by about 0.1 eV for each Cu atom in our test against measurement. So it makes Cu₂O unstable against CuO and Cu, though the real one is stable.", "r²SCAN+U can choose the wrong magnetic order, or give one to a crystal that really has none."], "caution": "The crystal's structure or ground state is in some doubt; see the notes after the results.", "structure": {"cell": {"a": 12.217, "b": 5.567, "c": 5.482}, "sites": [["Sr", "4c", 0.3577, -0.0005, 0], ["Pb", "4c", 0.1461, 0.0118, 0.4881], ["Cu", "2a", 0, 0, 0.0276], ["Fe", "2b", 0.5, 0, 0.4991], ["O", "4c", 0.1463, 0.0785, 0.0463], ["O", "4c", 0.3226, -0.0085, 0.4992], ["O", "4c", 0.4981, 0.2499, 0.2489]], "relaxed_in": "r²SCAN+U (U = 2.5 eV on Fe)", "starting_structure": "a measured one from the Crystallography Open Database"}, "values": {"band_gap_eV": 2.33, "gap_type": "indirect", "least_direct_gap_eV": 2.75, "band_gap_with_spin_orbit_eV": 2.21, "sizes_of_the_largest_moments_within_atomic_spheres_μB": {"Fe": 3.92}}, "ground_state": {"method": "r²SCAN+U", "program": "dft", "energy_above_hull_meV_per_atom": 5, "band_gap_eV": 1.58, "band_gap_with_spin_orbit_eV": 1.47, "magnetic_order": "antiferromagnetic"}, "notes_on_the_results": {"notes": ["The gap with spin–orbit coupling is HSE06's, less the 0.12 eV that the coupling takes from the gap in r²SCAN+U on this structure.", "The remaining notes are on the crystal's structure and ground state.", "The ground state's band edges weren't searched for again with spin–orbit coupling, so its gap with that may be too wide."]}, "run_times": {"this_property": ["HSE06 single point with band energies (48 atoms, 12 k-points, bands at 7 k-points, spin-polarised): 2.6 min on 32 vCPUs (AMD EPYC)."]}}